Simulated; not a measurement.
{"formula": "Ru2FeAl", "space_group": "P4/mmm", "property": "magnetic ground state among collinear orders", "method": {"name": "r²SCAN", "program": "dft", "known_error": "On metals of V to Ni other than oxides and halides in our tests, it told rightly whether a magnet has a net moment or is an antiferromagnet in 82 of 96, made strong magnets' net moments 14% too large on average, and gave moments to 13 of 22 that have no magnetic order. Its competing phases and elements may have used any of our builds. Put on one zero, their energies agreed within 0.13 meV per atom in nine of ten, but about one magnetic run in fifty ended in another state."}, "notes": ["The moments are spins alone, and a site's is that within a sphere whose radius is about 0.4 of its atom's shortest bond.", "r²SCAN puts the magnetic metals Cr, Fe and Co too low in energy beside many of their compounds, so one that has been made can seem unstable, most of all where that element is among its competing phases.", "Plain r²SCAN's moments in the antiferromagnetic metals that we tested were about right where the measured ones are large, but 1 to 2 μB too high where those are about 2 μB or less. Plain r²SCAN also gives moments, small or large, to many metals that have no magnetic order."], "caution": "Some of these results are doubtful; see the notes after them.", "structure": {"cell": {"a": 4.194, "c": 2.961}, "sites": [["Ru", "2e", 0, 0.5, 0.5], ["Fe", "1a", 0, 0, 0], ["Al", "1c", 0.5, 0.5, 0]], "relaxed_in": "r²SCAN", "starting_structure": "a calculated one from the Alexandria database"}, "values": {"magnetic_order": "antiferromagnetic", "kind_of_order_is_decided_in_this_method": true, "net_moment_μB_per_formula_unit": 0.0, "site_moments_μB": {"Ru": [0.17, -0.17, 0.0], "Fe": [2.97, -2.97]}, "list_of_orders": [{"order": "the ground state's order (spins opposed in half of the Fe–Fe pairs at 2.98 Å and none at 4.18 Å)", "energy_meV_per_magnetic_atom": -34}, {"order": "spins opposed in half of the Fe–Fe pairs at 2.98 Å and half at 4.18 Å", "energy_meV_per_magnetic_atom": -30}, {"order": "spins opposed in none of the Fe–Fe pairs at 2.98 Å and half at 4.18 Å", "energy_meV_per_magnetic_atom": -24}, {"order": "parallel spins", "energy_meV_per_magnetic_atom": 0}, {"order": "spins opposed in all of the Fe–Fe pairs at 2.98 Å and all at 4.18 Å", "energy_meV_per_magnetic_atom": 14.5}]}, "ground_state": {"method": "r²SCAN", "program": "dft", "energy_above_hull_meV_per_atom": 8}, "notes_on_the_results": {"notes": ["By their coarse meshes of k-points, the list's energies can be several meV off.", "The crystal lies 8 meV per atom above another structure of this formula, one built by analogy with a form of Ru₂FeGa, in space group Fm-3m.", "Spins are opposed in half of the Fe–Fe pairs at 2.96 Å and in none at 4.19 Å. The spins form (001) layers 3.0 Å apart, two up and two down.", "This is the lowest state found from ten collinear starts. The list's distances and energies, per Fe, are from rougher runs with fewer k-points, on the structure relaxed from parallel spins. With the two compared states relaxed and with the full k-points, this state lies 32 meV per Fe below parallel spins. The list leaves out further states, from +23 up."]}}